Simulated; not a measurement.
{"formula": "Rb2HfSe3", "space_group": "Cmcm", "property": "spin–orbit splittings at the band edges", "method": {"name": "r²SCAN with spin–orbit coupling", "program": "dft", "known_error": "In our tests on 11 semiconductors with no atom heavier than tellurium, r²SCAN's split-off energies were typically 5% under the measured ones (in Carrier and Wei, arXiv:cond-mat/0403409), while its gaps are usually too narrow, and its spin splittings have had only one test against measurement (Sakano et al., arXiv:1205.3005)."}, "notes": ["The bands, and so the gap, were made self-consistent with spin–orbit coupling, with no atom moved.", "The crystal has an inversion, which with time reversal keeps every level twofold, so no band's spins are split.", "Coordinates of k are in the reciprocal axes of the conventional cell.", "The remaining notes are on the crystal's structure and ground state.", "The gap in r²SCAN+rVV10 is typically 20 to 30% too narrow, by our tests."], "values": {"r²SCAN_gap_without_the_coupling_eV": 1.83, "r²SCAN_gap_with_the_coupling_eV": 1.81, "valence_top_at": "zone-boundary point k = (1, 0, 0)", "conduction_bottom_at": "zone-boundary point k = (1, 0, 0)", "valence_spin_splitting_meV": 0, "valence_spin_splitting_coefficient_α_eV_Å": 0, "conduction_spin_splitting_meV": 0, "conduction_spin_splitting_coefficient_α_eV_Å": 0}, "structure": {"cell": {"a": 12.499, "b": 9.117, "c": 7.063}, "sites": [["Rb", "8g", 0.1553, 0.1664, 0.25], ["Hf", "4c", 0, 0.584, 0.25], ["Se", "4c", 0, 0.8533, 0.25], ["Se", "8e", 0.3566, 0, 0]], "relaxed_in": "r²SCAN+rVV10", "starting_structure": "a calculated one, made by putting other elements into a structure from the Materials Project or the Crystallography Open Database and relaxing it with the learned potential PET-OMat"}, "ground_state": {"method": "r²SCAN+rVV10", "program": "dft", "energy_above_hull_meV_per_atom": 0, "magnetic_order": "none"}, "notes_on_the_results": {"notes": ["Without the coupling, neither edge is a threefold level that lies clear of the other bands, so no split-off energy is given."]}, "run_times": {"this_property": ["r²SCAN single point, 2 runs (12 atoms): 8 s (24 k-points) and 28 s (90 k-points) on 4 vCPUs (Intel Xeon).", "r²SCAN single point with band energies, 2 runs (12 atoms, 24 k-points): 8 s (bands at 4 k-points) and 19 s (bands at 58 k-points) on 4 vCPUs (AMD EPYC).", "r²SCAN+SOC single point with band energies (12 atoms, 24 k-points, with a search for the band edges over many further k-points): 18 s on 16 vCPUs (Intel Xeon).", "Together these used 9.0 vCPU-minutes."]}}